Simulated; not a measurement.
{"formula": "Sr2CaO3", "space_group": "P-3m1", "property": "point defect", "of": {"defect": "La on Sr's site"}, "method": {"name": "r²SCAN supercell at one k-point, searched from several starting structures in PBEsol, corrected for its size, and set against HSE06's band edges", "program": "VASP 6.6.1, with our DFT code for the band edges and the permittivity, and pydefect 0.10.1 for the correction"}, "notes": ["Charges from +1 to −1 were calculated, in a supercell of 54 atoms whose images lie 10.7 Å apart. There, at one mean-value k-point, away from Γ, VASP relaxed nine defect structures with PBEsol, and then, with r²SCAN, the best at each charge that the defect held. A relaxation stops, often at its first step in the second functional, once it is predicted to gain under 4 meV more in the first or 8 meV in the second, and that gain is counted. One that runs out of steps may have up to 50 meV left. The size correction (after Kumagai and Oba) uses a static permittivity of 16.2 to 16.4 by axis.", "The remaining notes are on the crystal's structure and ground state.", "The gap in r²SCAN is typically 20 to 30% too narrow, by our tests."], "caution": "Some of these results are doubtful; see the notes after them.", "structure": {"cell": {"a": 3.561, "c": 8.746}, "sites": [["Sr", "2d", "1/3", "2/3", 0.327], ["Ca", "1a", 0, 0, 0], ["O", "1b", 0, 0, 0.5], ["O", "2d", "1/3", "2/3", 0.8459]], "relaxed_in": "r²SCAN", "starting_structure": "a calculated one from the Open Quantum Materials Database"}, "values": {"host_band_gap_eV": 4.87, "stable_charges": [1, 0], "transition_levels": [{"charges": "+1/0", "above_valence_band_eV": 4.84, "below_conduction_band_eV": 0.03, "kind": "shallow donor"}], "formation_energy_with_fermi_level_at_valence_band_top_eV": {"+1": -3.96, "0": 0.88}, "formation_energy_with_fermi_level_in_mid_gap_eV": -1.53, "growth_for_these_energies": {"favours_the_defect": "most", "chemical_potentials_from_elements_at_0_K_eV": {"La": -0.28, "Sr": 0.0}, "in_equilibrium_with": ["the phases into which the crystal would decompose, in its place", "elemental Sr", "solid SrO from the Materials Project", "solid La₂O₃ from the Materials Project"]}}, "ground_state": {"method": "r²SCAN", "program": "our DFT code", "energy_above_hull_meV_per_atom": 25, "magnetic_order": "none"}, "notes_on_the_results": {"notes": ["Aligned by the mean electrostatic potential, HSE06's valence-band top lies 0.74 eV below r²SCAN's, and its conduction-band bottom 0.32 eV above r²SCAN's, whose gap is 3.81 eV with the supercell's settings. Unless it is said below, a deep level stays put while those edges move, so its depth changes by that edge's shift.", "The level (+1/0) is shallow: no deeper state of its electron was found by a search that began in PBEsol, and a hydrogen-like model with a calculated band mass of 0.53 free-electron masses binds it by roughly 0.027 eV.", "At a charge of +1, it has 6 O at 2.47 Å, where Sr had 6 O at 2.55 Å.", "These energies put the crystal 25 meV per atom above its competing phases of other formulas, which is within the functional's error, so it is taken as level with them, which narrows the chemical potentials' range or fixes them.", "Where La has a partly filled d or f shell, its levels are less sure, since r²SCAN misplaces such a shell. At a charge of −1 the extra electrons spread widely from each of the search's usual starting structures that settled in PBEsol, whose conduction band lies too low. So three distorted starting structures were relaxed again at a k-point where that band lies 0.39 eV higher. None gave a settled structure with those electrons localised in the gap. A DX centre isn't ruled out.", "O₂ is taken as no richer than at 1000 K and 1 bar, and all else is at 0 K. With the Fermi level less than 3.96 eV above the valence-band top its energy is below zero, so it would form until it had pushed the Fermi level back.", "Only the nearest neighbours are listed, so longer bonds may be left out. HSE06 often makes so wide a gap too narrow, by a few tenths of an eV or, in the widest, by over 2 eV, so levels may lie further from one edge or both than is given, and one just inside the true gap may be missed. The edges' error also passes into the formation energies of charged states, and of those with a shallow or localised carrier."], "on_the_method": {"known_error": "Twenty donors' levels were 0.15 eV from measured ones on average, but the seven deeper than 0.1 eV were 0.4 off and the worst 1.4; formation energies were 0.5 eV off for Schottky and Frenkel pairs, nearly all in halides, and a like calculation of neutral oxygen vacancies was 0.8 eV off."}}, "run_times": {"this_property": ["Our DFT code, r²SCAN single point (6 atoms, 144 k-points): 5 s on 4 vCPUs (AMD EPYC).", "Our DFT code, HSE06 single point with band energies (6 atoms, 81 k-points, bands at 1 k-point): 13 s on 16 vCPUs (AMD EPYC).", "Our DFT code, r²SCAN single point with band energies (6 atoms, 243 k-points, bands at 4 k-points): 5 s on 4 vCPUs (AMD EPYC).", "Our DFT code, r²SCAN DFPT Γ-point phonons, permittivity and Born charges with their ground state (6 atoms, 144 k-points, further k-points of its own for the field's response): 26 s on 4 vCPUs (AMD EPYC).", "pydefect, finite-size charge corrections, 9 runs: 1 to 2 s each on 4 vCPUs (AMD EPYC), summing to 17 s.", "Its runs, timed or not, include those on the perfect crystal, and any on an element, but not those behind its hull of competing phases."]}}